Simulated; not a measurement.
{"formula": "La3AuAl3Sn2", "space_group": "P-62m", "property": "plasma frequency and Fermi velocity", "method": {"name": "r²SCAN", "program": "The DFT code and BoltzTraP2 26.3.1", "known_error": "In our tests on 28 metals, its plasma frequencies missed the measured ones by 13% in the median and were mostly too high, most of all in the magnets Fe and FeSn, at 1.7 and 2.6 times the measured."}, "notes": ["BoltzTraP2 interpolated the bands from 96 irreducible k-points. The sums over the Fermi surface are at 300 K, without spin–orbit coupling. The plasma frequency is Drude's, unscreened. All electrons are taken to have one mean free path λ, which isn't calculated. Correlations that make electrons heavier are left out."], "values": {"plasma_frequency_eV": 2.95, "rms_fermi_velocity_1e5_m_per_s": 4.26, "resistivity_times_mean_free_path_1e-16_ohm_m2": 25.1, "lowest_plasma_frequency_eV": 2.4, "highest_plasma_frequency_eV": 3.18, "resistivity_times_mean_free_path_along_best_axis_1e-16_ohm_m2": 22.0, "resistivity_times_mean_free_path_along_worst_axis_1e-16_ohm_m2": 34.9}, "structure": {"cell": {"a": 7.634, "c": 4.55}, "sites": [["La", "3f", 0.4, 0, 0], ["Au", "1a", 0, 0, 0], ["Al", "3g", 0.783, 0, 0.5], ["Sn", "2d", "1/3", "2/3", 0.5]], "relaxed_in": "r²SCAN", "starting_structure": "a calculated one from the Alexandria database"}, "ground_state": {"method": "r²SCAN", "program": "dft", "energy_above_hull_meV_per_atom": 113, "magnetic_order": "none"}, "notes_on_the_results": {"notes": ["The plasma frequency is 3.18 eV in the ab plane and 2.40 along c, with a root mean square of 2.95. On their own k-mesh, these sums have 0.47 states per eV and atom at the Fermi level.", "The resistivity times λ is 22.0 × 10⁻¹⁶ Ω m² in the ab plane and 34.9 along c, with a harmonic mean of 25.1."]}, "run_times": {"this_property": ["r²SCAN single point with band energies (9 atoms, 225 k-points, bands at 42 k-points): 26 s on 4 vCPUs (AMD EPYC).", "r²SCAN single point with band energies, 2 runs (9 atoms, 225 k-points): 16 s (bands at 96 k-points) and 19 s (bands at 320 k-points) on 16 vCPUs (AMD EPYC).", "BoltzTraP2, band interpolation and Boltzmann transport, 2 runs (9 atoms, 3 bands): 3 s (42 irreducible k-points) and 3 s (96 irreducible k-points) on 4 vCPUs (AMD EPYC).", "Together these used 11 vCPU-minutes."]}}